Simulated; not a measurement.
{"formula": "Tl(HF)2(AsF6)F2", "space_group": "P2_1/c", "property": "spin–orbit splittings at the band edges", "method": {"name": "r²SCAN with spin–orbit coupling", "program": "dft", "known_error": "In our tests on 11 semiconductors with no atom heavier than tellurium, r²SCAN's split-off energies were typically 5% under the measured ones (in Carrier and Wei, arXiv:cond-mat/0403409), while its gaps are usually too narrow, and its spin splittings have had only one test against measurement (Sakano et al., arXiv:1205.3005)."}, "notes": ["The bands, and so the gap, were made self-consistent with spin–orbit coupling, with no atom moved.", "The crystal has an inversion, which with time reversal keeps every level twofold, so no band's spins are split.", "The remaining notes are on the crystal's structure and ground state.", "The gap of a halide in r²SCAN+rVV10 is typically 25 to 35% too narrow, by our tests."], "values": {"r²SCAN_gap_without_the_coupling_eV": 2.82, "r²SCAN_gap_with_the_coupling_eV": 2.78, "valence_top_at": "Γ", "conduction_bottom_at": "Γ", "valence_spin_splitting_meV": 0, "valence_spin_splitting_coefficient_α_eV_Å": 0, "conduction_spin_splitting_meV": 0, "conduction_spin_splitting_coefficient_α_eV_Å": 0}, "structure": {"cell": {"a": 5.613, "b": 5.45, "c": 21.682, "beta": 94.58}, "sites": [["Tl", "4e", 0.2429, 0.1313, 0.224], ["As", "4e", 0.4949, 0.7207, 0.1], ["H", "4e", -0.0071, 0.2207, 0.1012], ["H", "4e", 0.0945, 0.7822, 0.4891], ["F", "4e", 0.0342, 0.6569, 0.3573], ["F", "4e", 0.0298, 0.1853, 0.5427], ["F", "4e", 0.0695, 0.036, 0.7463], ["F", "4e", 0.2581, 0.699, 0.5463], ["F", "4e", 0.2906, 0.5817, 0.1449], ["F", "4e", 0.2775, 0.1661, 0.3413], ["F", "4e", 0.3098, 0.1231, 0.9419], ["F", "4e", 0.4358, 0.4948, 0.6389], ["F", "4e", 0.4231, 0.6908, 0.7615], ["F", "4e", 0.4521, 0.5511, 0.9355]], "relaxed_in": "r²SCAN+rVV10", "starting_structure": "a measured one from the Crystallography Open Database"}, "ground_state": {"method": "r²SCAN+rVV10", "program": "dft", "energy_above_hull_meV_per_atom": 0, "magnetic_order": "none"}, "notes_on_the_results": {"notes": ["Without the coupling, neither edge is a threefold level that lies clear of the other bands, so no split-off energy is given.", "The remaining notes are on the crystal's structure and ground state.", "Its volume ends 6% smaller than in the measured structure from which it began. The calculation leaves out thermal and zero-point expansion."]}, "run_times": {"this_property": ["r²SCAN single point, 2 runs (56 atoms): 11 s (18 k-points) and 23 s (64 k-points) on 16 vCPUs (AMD EPYC).", "r²SCAN single point with band energies, 2 runs (56 atoms, 18 k-points): 17 s (bands at 12 k-points) and 29 s (bands at 50 k-points) on 16 vCPUs (AMD EPYC).", "r²SCAN+SOC single point with band energies (56 atoms, 18 k-points, with a search for the band edges over many further k-points): 41 s on 16 vCPUs (AMD EPYC).", "Together these used 32 vCPU-minutes."]}}